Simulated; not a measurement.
{"formula": "Pd4PtAu", "space_group": "P4/mmm", "property": "magnetic ground state among collinear orders", "method": {"name": "r²SCAN", "program": "dft", "known_error": "On metals with no moment on V to Ni or in an f shell in our tests, it told rightly whether a magnet has a net moment or is an antiferromagnet in 4 of 7, gave moments to 7 of 18 that have no magnetic order, and made weak magnets' moments several times too large. Its competing phases and elements may have used any of our builds. Put on one zero, their energies agreed within 0.13 meV per atom in nine of ten, but about one magnetic run in fifty ended in another state."}, "notes": ["The moments are spins alone, and a site's is that within a sphere whose radius is about 0.4 of its atom's shortest bond.", "A label such as Pd1 counts that element's sites, in the structure's order.", "The values with spin–orbit coupling rest on a further run, with no atom moved and the spins started along c. All the others leave it out.", "The magnetic orders were compared without spin–orbit coupling, which is strong on Pt, and can change which is lowest."], "caution": "Some of these results are doubtful; see the notes after them.", "values": {"magnetic_order": "ferromagnetic", "kind_of_order_is_decided_in_this_method": false, "net_moment_μB_per_formula_unit": 1.61, "magnetisation_T": 0.2, "site_moments_μB": {"Pd1": 0.23, "Pd2": 0.38, "Pt": 0.46}, "spin_polarisation_at_fermi_level_percent": -44, "with_spin_orbit": {"sizes_of_spin_moments_μB": {"Pd": {"from": 0.21, "to": 0.35}, "Pt": 0.43}, "net_spin_moment_μB_per_formula_unit": 1.5}, "without_it_on_the_same_k_points": {"sizes_of_spin_moments_μB": {"Pd": {"from": 0.28, "to": 0.45}, "Pt": 0.54}, "net_spin_moment_μB_per_formula_unit": 1.94}, "list_of_orders": [{"order": "parallel spins", "energy_meV_per_magnetic_atom": 0}, {"order": "spins opposed in all of the Pd1–Pd1 pairs at 4.11 Å", "energy_meV_per_magnetic_atom": 0.6}, {"order": "no moments", "energy_meV_per_magnetic_atom": 9.3}]}, "structure": {"cell": {"a": 2.788, "c": 11.898}, "sites": [["Pd", "2g", 0, 0, 0.3267], ["Pd", "2h", 0.5, 0.5, 0.1631], ["Pt", "1a", 0, 0, 0], ["Au", "1d", 0.5, 0.5, 0.5]], "relaxed_in": "r²SCAN", "starting_structure": "a calculated one from the Alexandria database"}, "ground_state": {"method": "r²SCAN", "program": "dft", "energy_above_hull_meV_per_atom": 18}, "notes_on_the_results": {"notes": ["By their coarse meshes of k-points, the list's energies can be several meV off.", "The polarisation is averaged over about 0.1 eV, and is negative since it favours the minority spin.", "The magnetic order is undecided, since the lowest states are too close to rank with confidence. One of them has opposed spins and no net moment, and the values are for another. DFT often gives a metal weak moments that the real one lacks, so this one's may not be real.", "This is the lowest state found from 31 collinear starts. The list's distances and energies, per magnetic atom, are from rougher runs with fewer k-points, on the structure relaxed from parallel spins. With the two compared states relaxed and with the full k-points, the best other state lies 2.0 meV per magnetic atom higher. The atoms that count as magnetic here are half of the Pd and all of the Pt."]}}